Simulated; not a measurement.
{"formula": "AgAu2SiTe4", "space_group": "I-42m", "property": "plasma frequency and Fermi velocity", "method": {"name": "r²SCAN+rVV10", "program": "The DFT code and BoltzTraP2 26.3.1", "known_error": "In our tests on 28 metals, its plasma frequencies missed the measured ones by 13% in the median and were mostly too high, most of all in the magnets Fe and FeSn, at 1.7 and 2.6 times the measured."}, "notes": ["BoltzTraP2 interpolated the bands from 288 irreducible k-points. The sums over the Fermi surface are at 300 K, without spin–orbit coupling. The plasma frequency is Drude's, unscreened. All electrons are taken to have one mean free path λ, which isn't calculated. Correlations that make electrons heavier are left out."], "structure": {"cell": {"a": 6.218, "c": 12.159}, "sites": [["Ag", "2a", 0, 0, 0], ["Au", "4d", 0, 0.5, 0.25], ["Si", "2b", 0, 0, 0.5], ["Te", "8i", 0.2357, 0.2357, 0.378]], "relaxed_in": "r²SCAN+rVV10", "starting_structure": "a calculated one from the Alexandria database"}, "values": {"plasma_frequency_eV": 2.86, "rms_fermi_velocity_1e5_m_per_s": 3.75, "resistivity_times_mean_free_path_1e-16_ohm_m2": 25.4, "lowest_plasma_frequency_eV": 2.72, "highest_plasma_frequency_eV": 2.93, "resistivity_times_mean_free_path_along_best_axis_1e-16_ohm_m2": 22.8, "resistivity_times_mean_free_path_along_worst_axis_1e-16_ohm_m2": 32.6}, "ground_state": {"method": "r²SCAN+rVV10", "program": "dft", "energy_above_hull_meV_per_atom": 76, "magnetic_order": "none"}, "notes_on_the_results": {"notes": ["The plasma frequency is 2.93 eV in the ab plane and 2.72 along c, with a root mean square of 2.86. On their own k-mesh, these sums have 0.66 states per eV and atom at the Fermi level.", "The resistivity times λ is 22.8 × 10⁻¹⁶ Ω m² in the ab plane and 32.6 along c, with a harmonic mean of 25.4."]}, "run_times": {"this_property": ["r²SCAN+rVV10 single point with band energies (8 atoms, 200 k-points, bands at 46 k-points): 23 s on 4 vCPUs (AMD EPYC).", "r²SCAN+rVV10 single point with band energies, 4 runs (8 atoms, 200 k-points): from 12 s (bands at 89 k-points) to 36 s (bands at 320 k-points) on 16 vCPUs (AMD EPYC), summing to 1.7 min.", "BoltzTraP2, band interpolation and Boltzmann transport, 3 runs (8 atoms, 3 bands): from 3 s (46 irreducible k-points) to 3 s (288 irreducible k-points) on 4 vCPUs (AMD EPYC), summing to 9 s.", "Together these used 30 vCPU-minutes."]}}